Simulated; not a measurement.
{"series": "The ions of Rh(acac)(C2H4)ₙ, in the gas", "what_changes": "the number of C2H4 ligands, n", "about": "These values are gathered from the members' own records, and the series may have further members that aren't given here. A pair of members is compared in the methods that have both. The methods disagree on it if two put it in opposite orders, each by more than any stated margin, and it's otherwise too close to tell if one is within that margin. Signs are counted likewise. A percentage is null where the mean size is within the margin. Agreement between methods doesn't show that they're right.", "quantities": [{"quantity": "the vertical ionisation energy, in eV", "methods_and_checks": ["Single points in PySCF, in a triple-zeta basis with diffuse functions (quadruple zeta for CCSD(T)), on ωB97X-D3(BJ) structures, with a shared spin–orbit shift and, unless the value is vertical, zero-point energy. A member may never have been made. The check that follows covers only the members that are marked as within it. On 24 measured vertical ionisation energies of transition metals' compounds (d⁰ and d¹⁰ halides and oxides, metallocenes and two carbonyls), ωB97M-V is off by a mean of 0.22 eV (2.3%), which passes the limit of 5% that was set beforehand, as do its trends."], "members": [{"member": "Rh(acac)", "note": "The methods disagree on the spin of Rh(acac): the triplet is lower in B2GP-PLYP-D3(BJ), by up to 0.03 eV. The relaxed Rh(acac) is taken as the singlet in every method. In ωB97M-V, Rh(acac) is a mixture of spins (⟨S²⟩ is 0.41, against 0.00 for a pure singlet), and no energy is corrected for that.", "ωB97M-V": 7.12, "PBE0-D3(BJ)": 6.96, "r²SCAN-D4": 6.82, "B2GP-PLYP-D3(BJ)": 7.02, "CCSD(T)": 7.06}, {"member": "Rh(acac)(C2H4)", "ωB97M-V": 7.21, "PBE0-D3(BJ)": 7.06, "r²SCAN-D4": 6.99, "B2GP-PLYP-D3(BJ)": 7.31}, {"member": "Rh(acac)(C2H4)2", "ωB97M-V": 7.37, "PBE0-D3(BJ)": 7.25, "r²SCAN-D4": 7.21, "B2GP-PLYP-D3(BJ)": 7.6}], "agreement": {"margin": 0.05, "all methods": {"on_each_member's_sign": {"agree": 3, "disagree": 0}, "on_each_pair's_order": {"agree": 3, "disagree": 0}}, "PBE0-D3(BJ) against ωB97M-V": {"on_each_member's_sign": {"agree": 3, "disagree": 0}, "on_each_pair's_order": {"agree": 3, "disagree": 0}, "mean_difference": -0.143, "mean_absolute_difference_as_percent_of_the_mean_size": 2.0, "mean_absolute_difference_in_changes_between_members_as_percent_of_their_mean_size": 16.0}, "r²SCAN-D4 against ωB97M-V": {"on_each_member's_sign": {"agree": 3, "disagree": 0}, "on_each_pair's_order": {"agree": 3, "disagree": 0}, "mean_difference": -0.227, "mean_absolute_difference_as_percent_of_the_mean_size": 3.1, "mean_absolute_difference_in_changes_between_members_as_percent_of_their_mean_size": 56.0}, "B2GP-PLYP-D3(BJ) against ωB97M-V": {"on_each_member's_sign": {"agree": 3, "disagree": 0}, "on_each_pair's_order": {"agree": 3, "disagree": 0}, "mean_difference": 0.0767, "mean_absolute_difference_as_percent_of_the_mean_size": 2.0, "mean_absolute_difference_in_changes_between_members_as_percent_of_their_mean_size": 132.0}}}, {"quantity": "the adiabatic ionisation energy, in eV", "methods_and_checks": ["Single points in PySCF, in a triple-zeta basis with diffuse functions (quadruple zeta for CCSD(T)), on ωB97X-D3(BJ) structures, with a shared spin–orbit shift and, unless the value is vertical, zero-point energy. A member may never have been made. Each ion has the lowest form that any start reached. Other isomers weren't searched for, and may lie lower. The check that follows covers only the members that are marked as within it. On 23 measured adiabatic ionisation energies of transition metals' compounds (small oxides, carbonyls, Cp compounds and three monofluorides), ωB97M-V is off by a mean of 0.22 eV (2.9%), which passes the limit of 5% that was set beforehand, as do its trends."], "members": [{"member": "Rh(acac)", "note": "The methods disagree on the spin of Rh(acac): the triplet is lower in B2GP-PLYP-D3(BJ), by up to 0.03 eV. The relaxed Rh(acac) is taken as the singlet in every method. In ωB97M-V, Rh(acac) is a mixture of spins (⟨S²⟩ is 0.41, against 0.00 for a pure singlet), and no energy is corrected for that.", "ωB97M-V": 6.99, "PBE0-D3(BJ)": 6.83, "r²SCAN-D4": 6.71, "B2GP-PLYP-D3(BJ)": 6.88, "CCSD(T)": 6.93}, {"member": "Rh(acac)(C2H4)", "ωB97M-V": 7.01, "PBE0-D3(BJ)": 6.93, "r²SCAN-D4": 6.9, "B2GP-PLYP-D3(BJ)": 7.16}, {"member": "Rh(acac)(C2H4)2", "ωB97M-V": 7.06, "PBE0-D3(BJ)": 7.05, "r²SCAN-D4": 7.07, "B2GP-PLYP-D3(BJ)": 7.4}], "agreement": {"margin": 0.05, "all methods": {"on_each_member's_sign": {"agree": 3, "disagree": 0}, "on_each_pair's_order": {"agree": 1, "disagree": 0, "too_close_to_tell": 2}}, "PBE0-D3(BJ) against ωB97M-V": {"on_each_member's_sign": {"agree": 3, "disagree": 0}, "on_each_pair's_order": {"agree": 1, "disagree": 0, "too_close_to_tell": 2}, "mean_difference": -0.0833, "mean_absolute_difference_as_percent_of_the_mean_size": 1.2, "mean_absolute_difference_in_changes_between_members_as_percent_of_their_mean_size": null}, "r²SCAN-D4 against ωB97M-V": {"on_each_member's_sign": {"agree": 3, "disagree": 0}, "on_each_pair's_order": {"agree": 1, "disagree": 0, "too_close_to_tell": 2}, "mean_difference": -0.127, "mean_absolute_difference_as_percent_of_the_mean_size": 1.9, "mean_absolute_difference_in_changes_between_members_as_percent_of_their_mean_size": null}, "B2GP-PLYP-D3(BJ) against ωB97M-V": {"on_each_member's_sign": {"agree": 3, "disagree": 0}, "on_each_pair's_order": {"agree": 1, "disagree": 0, "too_close_to_tell": 2}, "mean_difference": 0.127, "mean_absolute_difference_as_percent_of_the_mean_size": 2.8, "mean_absolute_difference_in_changes_between_members_as_percent_of_their_mean_size": null}}}, {"quantity": "the adiabatic electron affinity, in eV", "methods_and_checks": ["Single points in PySCF, in a triple-zeta basis with diffuse functions (quadruple zeta for CCSD(T)), on ωB97X-D3(BJ) structures, with a shared spin–orbit shift and, unless the value is vertical, zero-point energy. A member may never have been made. Each ion has the lowest form that any start reached. Other isomers weren't searched for, and may lie lower. The check that follows covers only the members that are marked as within it. On 36 measured adiabatic electron affinities of transition metals' compounds (mostly oxides and carbonyls, with only two halides), ωB97M-V is off by a mean of 0.20 eV (9.8%), which passes the limit of 12% that was set beforehand, as do its trends."], "members": [{"member": "Rh(acac)", "note": "The methods disagree on the spin of Rh(acac): the triplet is lower in B2GP-PLYP-D3(BJ), by up to 0.03 eV. The relaxed Rh(acac) is taken as the singlet in every method. The methods disagree on the spin of Rh(acac)⁻: the quartet is lower in B2GP-PLYP-D3(BJ), by up to 0.12 eV. The relaxed Rh(acac)⁻ is taken as the doublet in every method. Its own record has more doubts.", "ωB97M-V": 0.54, "PBE0-D3(BJ)": 0.63, "r²SCAN-D4": 0.76}, {"member": "Rh(acac)(C2H4)", "ωB97M-V": 1.05, "PBE0-D3(BJ)": 1.02, "r²SCAN-D4": 1.0, "B2GP-PLYP-D3(BJ)": 0.96}, {"member": "Rh(acac)(C2H4)2", "ωB97M-V": 0.35, "PBE0-D3(BJ)": 0.33, "r²SCAN-D4": 0.34, "B2GP-PLYP-D3(BJ)": 0.21}]}, {"quantity": "the peak of the total cross section for ionisation by electrons, in Å²", "methods_and_checks": ["The binary-encounter-Bethe (BEB) model, on PySCF's Hartree–Fock orbitals with its threshold moved to DFT's ionisation energy, or on G₀W₀'s levels from ωB97X-D3(BJ). Both have core potentials beyond Ne. On 1 measured peak cross section of a transition metal's compound, BEB on Hartree–Fock's levels is off by 0.30 Å² (2.0%), but that is too few to judge."], "members": [{"member": "Rh(acac)", "note": "The methods disagree on the spin of Rh(acac): the triplet is lower in B2GP-PLYP-D3(BJ), by up to 0.03 eV. The relaxed Rh(acac) is taken as the singlet in every method. In ωB97M-V, Rh(acac) is a mixture of spins (⟨S²⟩ is 0.41, against 0.00 for a pure singlet), and no energy is corrected for that.", "BEB on Hartree–Fock's levels": 20.6, "BEB on G₀W₀'s levels": 24.6}, {"member": "Rh(acac)(C2H4)", "BEB on Hartree–Fock's levels": 25.2, "BEB on G₀W₀'s levels": 30.1}, {"member": "Rh(acac)(C2H4)2", "BEB on Hartree–Fock's levels": 30.3, "BEB on G₀W₀'s levels": 35.7}], "agreement": {"BEB on G₀W₀'s levels against BEB on Hartree–Fock's levels": {"on_each_member's_sign": {"agree": 3, "disagree": 0}, "on_each_pair's_order": {"agree": 3, "disagree": 0}, "mean_difference": 4.77, "mean_absolute_difference_as_percent_of_the_mean_size": 18.8, "mean_absolute_difference_in_changes_between_members_as_percent_of_their_mean_size": 14.4}}}, {"quantity": "the mean static electronic polarisability, in Å³", "methods_and_checks": ["ωB97M-V without its VV10 term, in PySCF, with all electrons in x2c-TZVPPall and diffuse functions. The polarisability is the electronic part alone, from the dipole in small static fields. The check that follows covers only the members that are marked as within it. On 16 measured polarisabilities (of hydrides, halides, three metallocenes and OsO4), ωB97M-V is off by a mean of 0.31 Å³ (3.6%), which passes the limit of 6% that was set beforehand, as do its trends."], "members": [{"member": "Rh(acac)", "note": "The methods disagree on the spin of Rh(acac): the triplet is lower in B2GP-PLYP-D3(BJ), by up to 0.03 eV. The relaxed Rh(acac) is taken as the singlet in every method. In ωB97M-V, Rh(acac) is a mixture of spins (⟨S²⟩ is 0.41, against 0.00 for a pure singlet), and no energy is corrected for that.", "ωB97M-V": 15.6}, {"member": "Rh(acac)(C2H4)", "ωB97M-V": 19.8}, {"member": "Rh(acac)(C2H4)2", "ωB97M-V": 23.3}]}]}